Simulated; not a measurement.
{"formula": "Na2ZnGe", "space_group": "Cmcm", "property": "Seebeck coefficient against doping and temperature", "of": {"carriers": "electrons"}, "method": {"name": "Boltzmann equation at a constant relaxation time, on HSE06's bands with spin–orbit coupling, as our own script fitted them to its levels and r²SCAN's", "program": "The DFT code and BoltzTraP2 26.3.1", "known_error": "In our tests on five undoped semimetals at 300 K, it had the wrong sign in two, and missed the measured coefficients by 8 to 79 μV/K, while it gave another, Fe₂VAl, a false gap of about 1 eV. In later tests with the DFT code on ScAs and WSi₂, whose bands overlap by over 1 eV, it had the right signs, and missed their small coefficients by up to 7 μV/K. Our only test on a doped crystal whose bands overlap by over 0.1 eV in r²SCAN was Cu₃SbSe₄, which is really a semiconductor, and there it missed measured coefficients by up to 370 μV/K."}, "notes": ["BoltzTraP2 interpolated the bands from 389 k-points that symmetry leaves distinct, and misses further points near the edges by about 1 meV.", "Each mass is that of one parabolic band with as many electrons and the same conductivity or Seebeck coefficient. Those are of the electrons alone, and count the undoped crystal's own among them.", "The values without an axis are for grains of all orientations side by side.", "While one sign of carrier conducts, the coefficient depends on how the relaxation time changes with energy, and not on its length. The second set of values has scattering in proportion to the density of states, which in doped crystals missed measurements by more, nearly always falling short, and sometimes had the wrong sign. Among undoped semimetals it had the measured sign in CoSi, NbP, NbAs, TaAs and ScAs, but on r²SCAN's bands not in Fe₂VAl.", "Doping only moves the Fermi level in the static crystal's bands, which is crude at 10²¹ per cm³. Phonon drag and polarons are left out, and whether the crystal can be so doped or so heated isn't calculated."], "caution": "Some of these results are doubtful; see the notes after them.", "structure": {"cell": {"a": 9.146, "b": 7.387, "c": 5.43}, "sites": [["Na", "8g", 0.1743, 0.3579, 0.25], ["Zn", "4a", 0, 0, 0], ["Ge", "4c", 0, 0.7316, 0.25]], "relaxed_in": "r²SCAN", "starting_structure": "a measured one from the Crystallography Open Database"}, "values": {"net_doping_per_cm3": [1e+18, 1e+19, 1e+20, 1e+21], "seebeck_coefficient_microvolt_per_K": {"300 K": [-25, -40, -87, -34], "600 K": [-37, -48, -114, -62], "900 K": [-46, -54, -110, -86]}, "seebeck_coefficient_with_scattering_by_density_of_states_microvolt_per_K": {"300 K": [41, 33, -38, -20], "600 K": [32, 28, -16, -42], "900 K": [19, 17, -9, -61]}, "seebeck_coefficient_by_axis_microvolt_per_K": {"a": {"300 K": [67, 63, -20, -26], "600 K": [84, 80, 17, -42], "900 K": [91, 88, 49, -54]}, "b": {"300 K": [-63, -73, -82, -7], "600 K": [-56, -65, -104, -33], "900 K": [-32, -39, -86, -67]}, "c": {"300 K": [-81, -92, -101, -37], "600 K": [-104, -114, -149, -67], "900 K": [-119, -126, -161, -91]}}, "conductivity_over_relaxation_time_1e18_per_ohm_m_s": {"300 K": [3.9, 4.0, 7.4, 60], "600 K": [6.4, 6.5, 9.1, 59], "900 K": [9.8, 9.9, 12, 58]}, "conductivity_over_relaxation_time_by_axis_1e18_per_ohm_m_s": {"a": {"300 K": [4.2, 3.9, 3.1, 17], "600 K": [6.4, 6.1, 4.9, 16], "900 K": [9.0, 8.7, 7.3, 15]}, "b": {"300 K": [1.3, 1.4, 2.9, 12], "600 K": [2.1, 2.1, 3.1, 12], "900 K": [3.0, 3.0, 3.6, 12]}, "c": {"300 K": [6.1, 6.7, 16, 150], "600 K": [11, 11, 19, 150], "900 K": [17, 18, 25, 150]}}, "undoped_seebeck_coefficient_microvolt_per_K": {"300 K": -24, "600 K": -35, "900 K": -45}, "undoped_seebeck_coefficient_with_scattering_by_density_of_states_microvolt_per_K": {"300 K": 41, "600 K": 32, "900 K": 20}, "undoped_seebeck_coefficient_by_axis_microvolt_per_K": {"a": {"300 K": 67, "600 K": 84, "900 K": 91}, "b": {"300 K": -62, "600 K": -55, "900 K": -31}, "c": {"300 K": -79, "600 K": -103, "900 K": -119}}, "undoped_conductivity_over_relaxation_time_1e18_per_ohm_m_s": {"300 K": 3.9, "600 K": 6.4, "900 K": 9.8}, "undoped_conductivity_over_relaxation_time_by_axis_1e18_per_ohm_m_s": {"a": {"300 K": 4.2, "600 K": 6.4, "900 K": 9.0}, "b": {"300 K": 1.3, "600 K": 2.0, "900 K": 3.0}, "c": {"300 K": 6.1, "600 K": 11, "900 K": 17}}, "undoped_carriers_of_each_sign_per_cm3": {"300 K": 2.4e+19, "600 K": 4.5e+19, "900 K": 7.7e+19}, "fermi_level_above_the_conduction_band_bottom_eV": {"300 K": [0.03, 0.03, 0.1, 0.36], "600 K": [0.01, 0.02, 0.08, 0.36], "900 K": [0.0, 0.0, 0.06, 0.35]}, "conductivity_mass_in_electron_masses": {"300 K": [0.39, 0.4, 0.43, 0.47], "600 K": [0.43, 0.43, 0.44, 0.48], "900 K": [0.44, 0.44, 0.45, 0.49]}, "seebeck_mass_in_electron_masses": {"300 K": [0.78, 0.79, 0.87, 1.1], "600 K": [0.9, 0.91, 0.94, 1.1], "900 K": [0.97, 0.97, 0.99, 1.0]}, "highest_power_factor_over_relaxation_time_1e10_W_per_m_K2_s": {"300 K": 8.1, "600 K": 27, "900 K": 46}, "doping_at_that_power_factor_per_cm3": {"300 K": 5e+20, "600 K": 5e+20, "900 K": 7e+20}, "seebeck_coefficient_at_that_power_factor_microvolt_per_K": {"300 K": -53, "600 K": -91, "900 K": -108}, "with_a_coefficient_of_at_least_100_microvolt_per_K": {"highest_power_factor_over_relaxation_time_1e10_W_per_m_K2_s": {"600 K": 26}, "doping_at_that_power_factor_per_cm3": {"600 K": 4e+20}, "seebeck_coefficient_at_that_power_factor_microvolt_per_K": {"600 K": -101}}, "overlap_of_these_bands_eV": 0.1}, "ground_state": {"method": "r²SCAN", "program": "dft", "energy_above_hull_meV_per_atom": 0, "magnetic_order": "none"}, "notes_on_the_results": {"notes": ["The bands are r²SCAN's, corrected by a fit to HSE06's own levels at 44 k-points. Near the edges the fit misses a point that is left out of it by about 3 meV, on average.", "The bands have an overlap of 0.10 eV, against an overlap of 0.22 eV in r²SCAN with spin–orbit coupling. A narrow gap or an overlap can change much with the method, and these results with it. HSE06 was made self-consistent on a thin k-mesh, which can widen a narrow gap by about 0.05 eV.", "Within 0.3 eV of their bottom, the conduction bands have minima at a point near k = (0, 0.14, 0) (2 valleys). Here k is in the reciprocal axes of the conventional cell. Valleys with a barrier of under 15 meV between them count as one.", "If the real crystal has a gap, even HSE06 may leave it too narrow or closed, since the structure was relaxed without one, which can move the bonds that set it.", "The undoped crystal's own electrons and holes change the coefficient by 10 μV/K or more up to 10²⁰ per cm³ at 300 K, up to 10²⁰ at 600 K and up to 10²⁰ at 900 K, and the second set's often at heavier doping and lower temperature too. Those values hang on the overlap, and on giving electrons and holes the same relaxation time.", "The undoped values hang on the overlap, and the coefficient above all on the assumption that electrons and holes have the same relaxation time. At 300, 600 and 900 K the two sets disagree even in its sign, so the bands alone don't settle it.", "The highest power factor is sought among the dopings of 10¹⁷ to 10²¹ per cm³ that give the coefficient the carriers' own sign, and leave the Fermi level within 0.5 eV of the overlap. At 300 and 600 K its coefficient is under 100 μV/K in size, so the carriers' own conduction of heat would leave a poor thermoelectric.", "The remaining notes are on the crystal's structure and ground state.", "Learned potentials relaxed some other structures of this formula and put them higher, and DFT didn't calculate them, so one may still be lower."]}, "run_times": {"this_property": ["r²SCAN+SOC single point with band energies, 8 runs (8 atoms, 288 k-points): from 12 s (bands at 8 k-points) to 25 s (bands at 136 k-points) on 16 vCPUs (AMD EPYC), summing to 2.3 min.", "Gaussian-process model of a hybrid's correction to the bands, 3 runs: 1 s each on 4 vCPUs, summing to 3 s.", "HSE06+SOC single point with band energies, 2 runs (8 atoms, 3×3×3 k-mesh, light settings): 55 s (bands at 16 k-points) and 63 s (bands at 20 k-points) on 16 vCPUs (AMD EPYC).", "BoltzTraP2, band interpolation and Boltzmann transport (8 atoms, 6 bands, 389 irreducible k-points): 11 s on 4 vCPUs (Intel Xeon).", "BoltzTraP2, band interpolation and search for valleys (8 atoms, 6 bands, 389 irreducible k-points): 12 s on 4 vCPUs (AMD EPYC).", "Together these used 70 vCPU-minutes."]}}